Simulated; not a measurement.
{"formula": "PdAu2Zn", "space_group": "I4/mmm", "property": "relaxed structure and formation energy", "method": {"name": "r²SCAN", "program": "dft", "known_error": "On alloys and other crystals with few anions or none in our tests, it missed measured formation enthalpies by 0.05 eV per atom and volumes by 1.5% on average. Its competing phases and elements may have used any of our builds. Put on one zero, their energies agreed within 0.13 meV per atom in nine of ten, but about one magnetic run in fifty ended in another state."}, "notes": ["A learned potential took the relaxation's first steps, and DFT finished it. No distortion of lower symmetry was looked for, except any that an order of spins or orbitals brings, so the crystal may be unstable against one.", "The values with spin–orbit coupling rest on a further run, with no atom moved. All the others leave it out.", "The hull is built from a list of measured and predicted phases of these elements, in the same method. Most of those were relaxed by a learned potential and then loosely by DFT, which in a few left the potential's cell as it was.", "In our tests the cohesive energies of 22 transition metals missed by 0.4 eV per atom on average, and a compound carries its elements' errors in proportion.", "The states at the Fermi level are averaged over about 0.1 eV.", "A label such as Au1 counts that element's sites, in the structure's order.", "The formation energy is relative to fcc Pd (ferromagnetic in r²SCAN, unlike the real metal; the moments lower that metal by about 10 meV per Pd atom), fcc Au and hcp Zn."], "structure": {"cell": {"a": 4.016, "c": 15.811}, "sites": [["Pd", "4c", 0, 0.5, 0], ["Au", "4d", 0, 0.5, 0.25], ["Au", "4e", 0, 0, 0.121], ["Zn", "4e", 0, 0, 0.3862]], "relaxed_in": "r²SCAN", "before_relaxation": {"source": "a calculated one, made by putting other elements into a structure from the Materials Project or the Crystallography Open Database and relaxing it with the learned potential PET-OMat", "space_group": "I4/mmm", "cell": {"a": 4.064, "c": 15.912}, "sites": [["Pd", "4c", 0, 0.5, 0], ["Au", "4d", 0, 0.5, 0.25], ["Au", "4e", 0, 0, 0.1208], ["Zn", "4e", 0, 0, 0.3858]]}}, "values": {"formation_energy_eV_per_atom": -0.26, "energy_above_hull_meV_per_atom": 52, "cohesive_energy_eV_per_atom": 3.36, "band_gap_eV": 0.0, "states_at_fermi_level_per_eV_per_atom": 0.26, "unenhanced_sommerfeld_coefficient_mJ_per_K2_per_mol_of_atoms": 0.6, "density_g_per_cm3": 14.73, "volume_Å3_per_atom": 15.94, "magnetic_order": "none", "formation_energy_with_spin_orbit_eV_per_atom": -0.266, "band_gap_with_spin_orbit_eV": 0.0, "states_at_fermi_level_with_spin_orbit_per_eV_per_atom": 0.26, "dimensions_of_bonding": 3, "is_polar": false, "nearest_neighbours_Å": {"Pd–Zn": 2.7, "Pd–Au": 2.77, "Au–Au": 2.84}, "neighbours": {"Pd": "4 Zn at 2.70 Å, 4 Au at 2.77 Å and 4 Pd at 2.84 Å [cuboctahedron]", "Au1": "8 Au (4 at 2.84 and 4 at 2.86 Å) and 4 Zn at 2.94 Å [cuboctahedron]", "Au2": "4 Pd at 2.77 Å, 4 Zn at 2.84 Å and 4 Au at 2.86 Å [cuboctahedron]", "Zn": "4 Pd at 2.70 Å and 8 Au (4 at 2.84 and 4 at 2.94 Å) [cuboctahedron]"}, "shortest_distances_of_other_pairs_Å": {"Zn–Zn": 3.6}, "lowest_mixture_of_other_formulas": [{"formula": "PdZn", "space_group": "P4/mmm", "share_of_atoms": 0.5, "formation_energy_eV_per_atom": -0.596, "structure_is_from": "the Materials Project"}, {"formula": "Au", "share_of_atoms": 0.5}], "energy_above_that_mixture_meV_per_atom": 37}, "notes_on_the_results": {"notes": ["The crystal lies 52 meV per atom above another structure of this formula, one from Alexandria in space group P4/mmm. That structure has a formation energy of −0.312 eV per atom and 15.8 Å³ per atom, and is listed with 4 atoms in its primitive cell. On its own mesh of k-points, that structure's gap is zero in r²SCAN.", "No lower state came from starting with parallel spins."]}, "run_times": {"relaxation_and_ground_state": ["The learned potential PET-MAD, first guess at the structure, which DFT may not use (8 atoms): 12 s on 4 vCPUs (AMD EPYC).", "r²SCAN single point, 5 runs (8 atoms): from 5 s (243 k-points, light settings) to 23 s (800 k-points) on 4 vCPUs, summing to 67 s.", "r²SCAN relaxation (8 atoms, 400 k-points, 5 steps): 17 s on 4 vCPUs (Intel Xeon 6975P-C).", "r²SCAN single point with band energies (8 atoms, 400 k-points, bands at 172 k-points): 49 s on 4 vCPUs (Intel Xeon Platinum 8175M).", "r²SCAN single point with density of states (8 atoms, 147 k-points, 1,176-point k-mesh for the density of states): 16 s on 4 vCPUs (Intel Xeon Platinum 8488C).", "r²SCAN+SOC single point with density of states (8 atoms, 147 k-points, 1,176-point k-mesh for the density of states): 86 s on 4 vCPUs (Intel Xeon Platinum 8124M).", "Together these used 16 vCPU-minutes."]}}